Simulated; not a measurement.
{"formula": "BaFeTeO6", "space_group": "P312", "property": "refractive index and optical absorption", "method": {"name": "r²SCAN+U by independent particles, moved to HSE06's gap, without excitons, local fields, phonons or spin–orbit coupling", "program": "dft", "known_error": "We have no test on magnets, and in our tests on 54 other crystals with direct gaps over 1.2 eV, it missed the refractive index measured below the gap by 3% on average."}, "notes": ["HSE06 can hold up moments and open a false gap in a compound that is really a metal, as many with one d electron or a mixed valence are.", "The onsets share the error of HSE06's gap. In our tests on 44 magnetic insulators of 3d metals, HSE06 missed the measured gap, mostly an edge of absorption, by 0.7 eV on average, and was usually too wide.", "The remaining notes are on the crystal's structure and ground state.", "In our tests on oxides, the gap in r²SCAN with a U missed measured ones by 0.5 eV on average, and was about as often too wide as too narrow.", "r²SCAN+U can choose the wrong magnetic order, or give one to a crystal that really has none."], "caution": "Some of these results are doubtful; see the notes after them.", "structure": {"cell": {"a": 5.182, "c": 5.787}, "sites": [["Ba", "1a", 0, 0, 0], ["Fe", "1d", "1/3", "2/3", 0.5], ["Te", "1f", "2/3", "1/3", 0.5], ["O", "6l", -0.0037, 0.3862, 0.6893]], "relaxed_in": "r²SCAN+U (U = 2.5 eV on Fe)", "starting_structure": "a calculated one from the Alexandria database"}, "values": {"refractive_index_at_long_wavelengths": 2.15, "electronic_permittivity": 4.64, "refractive_index_at_589_nm": 2.01, "refractive_index_at_589_nm_by_polarisation": {"across c": 2.14, "along c": 2.01}, "birefringence_at_long_wavelengths": 0.361, "birefringence_at_589_nm": 1.479, "abbe_number": null, "onset_of_direct_absorption_at_1_per_μm_eV": 1.6, "onset_above_band_gap_eV": 0.1, "onset_of_direct_absorption_at_10_per_μm_eV": 1.81, "direct_absorption_at_589_nm_per_μm": 8.3, "efficiency_of_an_ideal_solar_cell_0.5_μm_thick_by_direct_absorption_percent": 23.2}, "ground_state": {"method": "r²SCAN+U", "program": "dft", "energy_above_hull_meV_per_atom": 13, "magnetic_order": "ferromagnetic", "kind_of_order_is_decided_in_this_method": false}, "notes_on_the_results": {"notes": ["Every transition is moved up by 1.10 eV, which makes the least direct gap 1.60 eV, as in HSE06. The band gap in HSE06 is 1.51 eV, and without phonons nothing is absorbed between the two.", "The transition across r²SCAN+U's least direct gap, at L, is weak: its Kane energy 2|p|²/m is 0.13 eV, as a mean over polarisations (0.20 across c and 0.00 along c). No transition at that point up to 3.0 eV higher has a mean Kane energy of 1 eV.", "Some polarisation reaches 1 per μm at 1.60 eV, and at 1.85 eV all of them do, a spread of 0.25 eV. By axis, it is first reached at 1.60 eV across c and 1.85 eV along c.", "Up to 9 eV, the mean ε₂, smoothed, has 5 peaks, of which the lowest in energy and the most prominent are 2.2 at 1.8 eV, 4.6 at 3.0 eV, 3.8 at 5.1 eV and 2.7 at 7.3 eV.", "Light of 589 nm lies above the direct gap, so the index there is the real part of a complex one, which we haven't tested and which can change fast with the wavelength. The mean index rises by 0.0048 from 656 to 486 nm, for an Abbe number of 210.2, which doesn't count, since the crystal absorbs at or near those wavelengths.", "The mean indices, the absorption, its onsets and the efficiency are from n and k averaged over the three principal polarisations, whose permittivities are the eigenvalues of the complex tensor. The electronic permittivity is the mean of those eigenvalues in the static limit, and so needn't be the mean index squared. At 589 nm the three polarisations have indices of 1.26, 2.04 and 2.73, and coefficients 4πk/λ of 4.4, 1.7 and 19 per μm. The calculated state has less symmetry than the space group, so the principal polarisations aren't those that the space group singles out, and this spectrum is that of one domain. A figure across c is from ε averaged over that plane. The onsets that are given for single polarisations are for linear ones, which needn't be these. Where the polarisations differ much, a real film or powder can be far from their mean, depending on its grains' size and orientation.", "Sunlight (AM1.5G) offers 28.8 mA/cm² above the band gap of 1.51 eV, of which a film 500 nm thick on a mirror, with no reflection at its front, absorbs 21.0 by direct transitions. With only the radiative loss of a perfect absorber with that gap, a film's efficiency would be 23.2%. That is as uncertain as the absorption near the edge.", "The shift exceeds the gap that it corrects, so the strength of the absorption near the edge is uncertain. Where that absorption is strong, the index is uncertain too, even at long wavelengths. In a magnet one shift for all transitions is crude, and those within an ion's own shell, which colour many such crystals, are missing. Its magnetic order, with its orbitals, has less symmetry than the given structure, and so adds to any difference between polarisations. Domains, or warmth, would average that part out. If p, d or f levels of Te form a band edge, spin–orbit coupling mixes them, which can brighten a weak or forbidden transition, though not one that parity forbids, and can shrink the spread between polarisations.", "The order of its orbitals, or a slight distortion, splits polarisations that the given structure makes alike, so the spread of the onsets is unsure, and the birefringence may owe something to that order.", "The remaining notes are on the crystal's structure and ground state.", "The magnetic order is undecided, since the lowest states are too close to rank with confidence.", "A distortion to a lower symmetry strains the crystal by up to 2.6% and shifts atoms by up to 0.08 Å, which is averaged out in the structure that is given."]}, "run_times": {"this_property": ["HSE06 single point with band energies (9 atoms, 48 k-points, bands at 3 k-points, spin-polarised): 34 s on 16 vCPUs (AMD EPYC).", "r²SCAN+U single point with independent-particle optics, 2 runs (9 atoms, 300 k-points, spin-polarised): 33 s (1 k-point for the optics, 23 empty bands) and 3.1 min (39 empty bands) on 16 vCPUs (AMD EPYC).", "Together these used 67 vCPU-minutes."]}}